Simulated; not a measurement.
{"formula": "La2ZnGe3", "space_group": "Pmm2", "property": "relaxed structure and formation energy", "method": {"name": "r²SCAN", "program": "dft", "known_error": "On alloys and other crystals with few anions or none in our tests, it missed measured formation enthalpies by 0.05 eV per atom and volumes by 1.5% on average. Its competing phases and elements may have used any of our builds. Put on one zero, their energies agreed within 0.13 meV per atom in nine of ten, but about one magnetic run in fifty ended in another state."}, "notes": ["A learned potential took the relaxation's first steps, and DFT finished it. No distortion of lower symmetry was looked for, except any that an order of spins or orbitals brings, so the crystal may be unstable against one.", "The hull is built from a list of measured and predicted phases of these elements, in the same method. Most of those were relaxed by a learned potential and then loosely by DFT, which in a few left the potential's cell as it was.", "The states at the Fermi level are averaged over about 0.1 eV.", "A label such as La1 counts that element's sites, in the structure's order.", "The formation energy is relative to double hcp La, hcp Zn and diamond Ge."], "structure": {"cell": {"a": 4.416, "b": 4.339, "c": 7.288}, "sites": [["La", "1a", 0, 0, 0], ["La", "1b", 0, 0.5, 0.4876], ["Zn", "1c", 0.5, 0, 0.6656], ["Ge", "1c", 0.5, 0, 0.3313], ["Ge", "1d", 0.5, 0.5, 0.1597], ["Ge", "1d", 0.5, 0.5, 0.8188]], "relaxed_in": "r²SCAN", "before_relaxation": {"source": "a calculated one from the Alexandria database", "space_group": "Pmm2", "cell": {"a": 4.341, "b": 4.387, "c": 7.402}, "sites": [["La", "1a", 0, 0, 0], ["La", "1b", 0, 0.5, 0.4862], ["Zn", "1c", 0.5, 0, 0.6651], ["Ge", "1c", 0.5, 0, 0.332], ["Ge", "1d", 0.5, 0.5, 0.1582], ["Ge", "1d", 0.5, 0.5, 0.8183]]}}, "values": {"formation_energy_eV_per_atom": -0.776, "energy_above_hull_meV_per_atom": 22, "cohesive_energy_eV_per_atom": 4.27, "band_gap_eV": 0.0, "states_at_fermi_level_per_eV_per_atom": 0.31, "unenhanced_sommerfeld_coefficient_mJ_per_K2_per_mol_of_atoms": 0.73, "density_g_per_cm3": 6.67, "volume_Å3_per_atom": 23.27, "magnetic_order": "none", "dimensions_of_bonding": 3, "is_polar": true, "nearest_neighbours_Å": {"Zn–Ge": 2.44, "Ge–Ge": 2.48, "La–Ge": 3.25}, "neighbours": {"La1": "10 Ge (2 at 3.27, 4 at 3.31 and 4 at 3.37 Å) and 2 Zn at 3.29 Å", "La2": "8 Ge (2 at 3.25, 2 at 3.27 and 4 at 3.30 Å) and 4 Zn at 3.36 Å", "Zn": "3 Ge at 2.44 Å and 6 La (2 at 3.29 and 4 at 3.36 Å)", "Ge1": "1 Zn at 2.44 Å, 2 Ge at 2.50 Å and 6 La (2 at 3.27 and 4 at 3.30 Å)", "Ge2": "3 Ge (1 at 2.48 and 2 at 2.50 Å) and 6 La (2 at 3.25 and 4 at 3.31 Å)", "Ge3": "2 Zn at 2.44 Å, 1 Ge at 2.48 Å and 6 La (2 at 3.27 and 4 at 3.37 Å)"}, "lowest_mixture_of_other_formulas": [{"formula": "La3Zn2Ge4", "space_group": "C2/m", "share_of_atoms": 0.709, "formation_energy_eV_per_atom": -0.809, "structure_is_from": "Alexandria"}, {"formula": "La6Ge11", "space_group": "P2_1/c", "share_of_atoms": 0.258, "formation_energy_eV_per_atom": -0.808, "structure_is_from": "the Materials Project"}, {"formula": "La2Zn3Ge6", "space_group": "Cmcm", "share_of_atoms": 0.033, "formation_energy_eV_per_atom": -0.484, "structure_is_from": "the Materials Project"}], "energy_above_that_mixture_meV_per_atom": 22}, "notes_on_the_results": {"notes": ["Another structure of this formula, one from Alexandria in space group Fmmm, lies 2 meV per atom below the crystal, which counts as a tie, and has nearly the same volume.", "No lower state came from starting with parallel spins."]}, "run_times": {"relaxation_and_ground_state": ["The learned potential PET-MAD, first guess at the structure, which DFT may not use (6 atoms): 12 s on 4 vCPUs (AMD EPYC).", "r²SCAN single point, 5 runs (6 atoms): from 11 s (224 k-points, light settings) to 27 s (640 k-points) on 4 vCPUs, summing to 95 s.", "r²SCAN relaxation (6 atoms, 280 k-points, 6 steps): 27 s on 4 vCPUs (Intel Xeon).", "r²SCAN single point with band energies (6 atoms, 336 k-points, bands at 282 k-points): 10 s on 16 vCPUs (AMD EPYC).", "Together these used 12 vCPU-minutes."]}}